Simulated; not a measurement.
{"formula": "BaZrO3", "space_group": "Pm-3m", "property": "core-level binding energy in X-ray photoemission", "of": {"line": "Ba 3d5/2"}, "method": {"name": "HSE06 without the valence electrons' spin–orbit coupling, with a core electron taken out of one atom in a supercell of 40 atoms, and the valence electrons relaxed (ΔSCF)", "program": "dft", "known_error": "In our tests without moments, this calculation in HSE06 put 15 measured lines of elements past Ti too low by 0.4 to 2.8 eV, and in our runs it put the 3d lines of Ba and Cs about 5 eV below estimates that add r²SCAN's shift to the metal's measured line, so only differences between one element's crystals should be set against measurements."}, "notes": ["The hole leaves the supercell charged. The DFT code adds 0.54 eV for its periodic images, with the electrons' permittivity of 4.5 that it gives in r²SCAN.", "Counted from the valence band's top, an energy tells as much of that top as of the atom's charge, and a spectrum that is counted from the Fermi level would lie higher.", "The energies are the calculation's own, with no measured line to set their scale. In the supercell, the DFT code's search for a lower state of the electrons was off. Satellites, vibrations and surfaces are left out.", "The remaining notes are on the crystal's structure and ground state.", "The gap in r²SCAN is typically 20 to 30% too narrow, by our tests."], "structure": {"cell": {"a": 4.205}, "sites": [["Ba", "1a", 0, 0, 0], ["Zr", "1b", 0.5, 0.5, 0.5], ["O", "3c", 0, 0.5, 0.5]], "relaxed_in": "r²SCAN", "starting_structure": "a measured one from the Crystallography Open Database"}, "values": {"binding_energy_from_the_valence_band_top_eV": 773.33, "counted_from": "the valence band's top"}, "ground_state": {"method": "r²SCAN", "program": "dft", "energy_above_hull_meV_per_atom": 0, "magnetic_order": "none"}, "notes_on_the_results": {"notes": ["The same calculation in plain r²SCAN gives 776.92 eV. Part of that difference is the core's own, and alike in all of the element's crystals."]}, "run_times": {"this_property": ["HSE06 single point (5 atoms, 4×4×4 k-mesh): 7 s on 16 vCPUs (AMD EPYC).", "r²SCAN DFPT permittivity and Born charges with their ground state (5 atoms, 128 k-points, 128-point k-mesh for the density and further k-points of its own for the field's response): 9 s on 4 vCPUs (Intel Xeon).", "pydefect, image-charge correction: 2 s on 4 vCPUs (AMD EPYC).", "HSE06 ΔSCF core-level binding energy from a ground state and a spin-polarised core-hole run (40 atoms, 2×2×2 k-mesh): 4.2 min on 16 vCPUs (AMD EPYC).", "r²SCAN single point (5 atoms, 4×4×4 k-mesh): 9 s on 4 vCPUs (Intel Xeon).", "r²SCAN ΔSCF core-level binding energy from a ground state and a spin-polarised core-hole run (40 atoms, 2×2×2 k-mesh): 23 s on 16 vCPUs (AMD EPYC).", "Together these used 77 vCPU-minutes."]}}